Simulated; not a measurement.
{"material": "amorphous Si₇₇N₂₃ at 2.402 g/cm³", "family": "covalent amorphous films", "design": {"base": "Si", "second": "N", "second_percent": 23, "third": null, "third_percent": 0, "fourth": null, "fourth_percent": 0, "packing": 95}, "nominal_atomic_percent": {"N": 23.0, "Si": 77.0}, "method": "One cell of this glass, which learned potentials quenched from the melt and DFT then relaxed. One cell's values scatter about the glass's. Springs hindered gas molecules from forming while it was hot, and where there is Si they also hinder any O from bonding to C or H. The density is an input. So fast a quench leaves far more dangling bonds than a real film has, and the composition may really crystallise or unmix. VASP then calculated the cells in r²SCAN+rVV10 at one k-point, without spin. A cell counts as relaxed if no force is over 0.15 eV/Å. A learned potential proposes how the ions follow a strain or a field, and directions in which it slides are pinned. That can leave one cell's modulus a fifth too high. The moduli are Voigt's averages, an upper bound. Neighbours are counted within 0.4 Å of the sum of their covalent radii but not across four-membered rings, and their means are over the atoms other than hydrogen. The mean bond length averages each kind of bond's median, and leaves out bonds to hydrogen. The formation energy is from the elements' crystals and molecules, whose runs had their own cutoff and k-meshes, with no correction. The electrons' responses are plain r²SCAN's. The spectrum is of independent electrons on a finer mesh, with the empty bands raised by HSE06's shift. The index is at 633 nm, from ε∞ in a finite field, with that spectrum's dispersion. A defect's absorption can pull a cell's index below √ε∞.", "check_against_measurements": {"summary": "Against measurements on deposited films, at their measured densities, this method's mean error, and its root-mean-square error in a change, were: Young's modulus 15% high and 31% (9 cases, and 4 with no value); index 31% high and 76% (10 cases, and 7 with no value); dielectric constant κ 4% low and 23% (13 cases, and 1 with no value). Over amorphous materials of all sorts, they were 1% high and 2% for 50 bond lengths, and 1% high and 13% for 53 coordination numbers. The index did no better than predicting no change. No formation energy or thermal conductivity was compared.", "properties": {"Young's modulus": {"bar": "missed, with an error in a change of 31%, against a bar of 22% and 143% for predicting no change", "least_change_taken_as_resolved": "37%"}, "dielectric constant κ": {"bar": "missed, with an error in a change of 23%, against a bar of 15% and 40% for predicting no change", "least_change_taken_as_resolved": "27%"}, "mean bond length": {"bar": "missed, with an error in a change of 2.7% among films, against a bar of 2% and 22% for predicting no change", "least_change_taken_as_resolved": "4%"}, "mean coordination number": {"bar": "missed, with an error in a change of 13% (15% among films), against a bar of 10% and 69% for predicting no change", "least_change_taken_as_resolved": "17%"}}, "failed": {"refractive index": "an error in a change of 76%, against a bar of 3.5% and 18% for predicting no change"}}, "atoms_in_the_cell": {"N": 24, "Si": 79}, "density_g_per_cm3": 2.402, "youngs_modulus_gpa": 134.863, "mean_coordination": 3.728, "mean_bond_length_angstrom": 2.142, "formation_energy_ev_per_atom": -0.208, "pressure_gpa": -1.575, "bulk_modulus_gpa": 86.599, "shear_modulus_gpa": 54.361, "failures": [], "structure_from_the_learned_potential": {"cubic_cell_side_angstrom": 12.088, "positions_angstrom": {"N": [[4.646, 1.318, 7.934], [0.756, 10.915, 10.22], [11.182, 0.378, 8.69], [8.054, 0.052, 0.358], [5.607, 9.946, 10.055], [3.628, 10.853, 7.378], [4.943, 7.512, 8.653], [10.103, 2.907, 7.977], [2.852, 9.257, 9.421], [9.516, 5.096, 0.251], [8.499, 4.277, 9.737], [7.825, 9.43, 11.766], [1.817, 0.662, 8.291], [3.55, 11.787, 10.134], [8.944, 1.321, 10.009], [6.246, 0.703, 10.33], [7.69, 2.798, 12.008], [2.654, 8.218, 6.875], [10.19, 10.986, 11.014], [3.361, 5.684, 6.935], [0.096, 9.226, 0.288], [4.185, 7.946, 11.4], [0.841, 10.24, 7.58], [7.266, 2.339, 8.119]], "Si": [[12.05, 6.262, 2.484], [3.452, 0.162, 8.435], [3.118, 3.563, 0.898], [4.989, 10.541, 6.331], [8.554, 11.27, 5.622], [0.64, 2.88, 10.529], [1.407, 1.934, 0.483], [6.108, 5.605, 11.368], [1.839, 5.409, 7.883], [0.298, 0.471, 5.39], [4.802, 1.893, 6.227], [2.237, 0.302, 2.056], [9.163, 8.725, 6.501], [3.596, 8.528, 3.693], [8.714, 2.724, 8.969], [8.567, 4.078, 3.163], [7.25, 2.808, 1.647], [8.942, 2.558, 4.976], [2.689, 6.993, 11.498], [7.195, 11.553, 3.783], [1.998, 5.613, 1.319], [3.06, 10.132, 2.015], [4.415, 8.681, 9.85], [5.054, 11.017, 1.025], [2.461, 9.625, 7.797], [1.203, 1.797, 7.095], [3.866, 4.748, 11.093], [7.843, 4.975, 6.515], [8.132, 0.68, 2.009], [11.157, 7.814, 9.795], [5.133, 11.486, 10.798], [6.255, 1.033, 8.603], [7.207, 9.181, 10.153], [6.486, 6.991, 9.494], [7.508, 8.015, 4.846], [8.581, 10.108, 8.46], [0.496, 5.13, 11.333], [11.7, 2.359, 1.97], [7.01, 2.838, 6.462], [10.388, 4.547, 1.759], [9.98, 9.913, 2.302], [7.777, 9.432, 3.018], [6.65, 9.228, 0.997], [10.813, 9.086, 4.862], [5.115, 0.08, 4.647], [11.576, 9.925, 10.896], [2.593, 2.66, 5.437], [1.231, 1.688, 3.656], [4.969, 3.053, 2.314], [2.502, 3.752, 9.432], [10.171, 0.592, 4.83], [8.157, 4.381, 11.439], [5.057, 4.999, 3.789], [6.981, 11.302, 7.343], [1.207, 6.739, 9.728], [4.11, 7.266, 7.12], [10.15, 6.961, 7.882], [8.989, 10.656, 0.146], [2.384, 10.485, 10.588], [1.885, 8.392, 5.279], [3.776, 4.562, 5.707], [5.255, 8.403, 5.392], [11.52, 2.121, 8.543], [11.738, 5.608, 6.662], [3.949, 6.621, 2.397], [8.273, 5.711, 8.657], [12.082, 7.009, 4.759], [7.303, 5.709, 4.362], [11.163, 8.111, 1.214], [4.46, 0.726, 2.513], [7.694, 1.215, 11.234], [0.569, 11.584, 8.653], [10.038, 3.914, 6.519], [10.377, 0.35, 2.545], [9.797, 11.917, 9.571], [0.522, 10.263, 5.828], [5.289, 7.37, 0.554], [10.603, 6.386, 11.703], [1.859, 9.094, 0.32]]}}, "structure_relaxed_by_dft": {"cubic_cell_side_angstrom": 12.088, "positions_angstrom": {"N": [[4.744, 1.197, 7.896], [0.775, 10.932, 10.255], [11.224, 0.439, 8.715], [8.04, 0.047, 0.341], [5.598, 9.91, 10.048], [3.653, 10.818, 7.373], [4.916, 7.499, 8.619], [10.128, 2.948, 7.976], [2.844, 9.252, 9.412], [9.472, 5.109, 0.246], [8.42, 4.231, 9.745], [7.809, 9.401, 11.763], [1.883, 0.644, 8.328], [3.581, 11.759, 10.156], [8.966, 1.323, 10.008], [6.316, 0.613, 10.262], [7.673, 2.777, 12.014], [2.611, 8.236, 6.845], [10.201, 11.013, 11.011], [3.295, 5.715, 6.868], [0.114, 9.253, 0.305], [4.137, 7.936, 11.384], [0.847, 10.277, 7.633], [7.33, 2.267, 8.061]], "Si": [[11.996, 6.308, 2.552], [3.506, 0.121, 8.447], [3.107, 3.583, 0.868], [5.009, 10.508, 6.316], [8.772, 11.221, 5.465], [0.737, 3.013, 10.481], [1.405, 1.96, 0.427], [6.037, 5.567, 11.332], [1.802, 5.406, 7.915], [0.359, 0.594, 5.487], [4.854, 1.784, 6.199], [2.249, 0.306, 2.001], [9.105, 8.464, 6.832], [3.529, 8.533, 3.694], [8.73, 2.711, 8.955], [8.543, 4.085, 3.139], [7.225, 2.794, 1.649], [8.944, 2.59, 4.916], [2.649, 6.956, 11.469], [7.259, 11.565, 3.75], [1.959, 5.627, 1.364], [3.083, 10.134, 1.983], [4.394, 8.661, 9.835], [5.109, 10.999, 1.036], [2.453, 9.628, 7.795], [1.356, 1.912, 7.235], [3.799, 4.716, 10.992], [7.835, 4.964, 6.506], [8.163, 0.694, 1.991], [11.126, 7.851, 9.863], [5.171, 11.449, 10.791], [6.362, 0.92, 8.52], [7.183, 9.15, 10.151], [6.445, 6.97, 9.473], [7.517, 8.001, 4.905], [8.574, 10.08, 8.518], [0.427, 5.207, 11.365], [11.743, 2.376, 1.963], [7.039, 2.811, 6.416], [10.369, 4.551, 1.758], [9.935, 10.012, 2.156], [7.824, 9.423, 3.046], [6.657, 9.167, 1.02], [10.522, 9.357, 5.248], [5.158, 0.009, 4.62], [11.587, 9.959, 10.916], [2.685, 2.601, 5.44], [1.282, 1.662, 3.653], [4.947, 3.086, 2.298], [2.621, 3.609, 9.183], [10.264, 0.716, 4.822], [8.101, 4.373, 11.448], [5.065, 5.042, 3.756], [7.101, 11.211, 7.195], [1.132, 6.755, 9.729], [4.072, 7.282, 7.077], [10.142, 6.785, 8.056], [8.959, 10.654, 0.101], [2.405, 10.47, 10.595], [1.778, 8.458, 5.278], [3.717, 4.619, 5.635], [5.226, 8.38, 5.353], [11.555, 2.19, 8.583], [11.714, 5.627, 6.656], [3.907, 6.633, 2.385], [8.2, 5.65, 8.679], [11.882, 7.158, 4.789], [7.303, 5.719, 4.364], [11.161, 8.168, 1.264], [4.476, 0.733, 2.5], [7.697, 1.207, 11.211], [0.602, 11.624, 8.694], [10.029, 3.936, 6.489], [10.418, 0.373, 2.548], [9.825, 11.936, 9.553], [0.451, 10.354, 5.912], [5.256, 7.346, 0.528], [10.548, 6.454, 11.764], [1.869, 9.055, 0.309]]}}, "run_times": ["melt and quenches on learned NEPs in LAMMPS, and an anneal on PET-MAD-S 1.6, 6 runs (97 to 103 atoms): 2,251 to 2,539 s each on 4 vCPUs (Intel Xeon).", "r²SCAN+rVV10 relaxation in VASP, 6 runs (97 to 103 atoms): 638 to 1,622 s each on 16 vCPUs (AMD EPYC, Intel Xeon).", "r²SCAN response to a field in VASP, with no result: 60 s on 16 vCPUs (AMD EPYC).", "r²SCAN+rVV10 elastic constants in VASP, 6 runs (97 to 103 atoms): 744 to 1,733 s each on 16 vCPUs (AMD EPYC, Intel Xeon).", "HSE06 levels in VASP, 4 runs (97 to 103 atoms): 112 to 133 s each on 16 vCPUs (AMD EPYC).", "r²SCAN optical spectrum in VASP, 4 runs (97 to 103 atoms): 366 to 695 s each on 16 vCPUs (AMD EPYC, Intel Xeon).", "r²SCAN response to a field in VASP, 3 runs (97 to 103 atoms): 2,268 to 2,997 s each on 16 vCPUs (AMD EPYC).", "r²SCAN+rVV10 force constants in VASP, 3 runs (97 to 103 atoms): 513 to 749 s each on 16 vCPUs (AMD EPYC, Intel Xeon)."]}